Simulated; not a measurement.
{"formula": "TiVCr", "space_group": "I4mm", "property": "magnetocrystalline anisotropy and orbital moments", "method": {"name": "r²SCAN with spin–orbit coupling, in the projected form, by second variation, summed by tetrahedra", "program": "dft", "known_error": "On 20 ferromagnetic metals in our tests, given their measured structures and orders, it had the measured easy direction for 16 and the anisotropy constant within a factor of two for 10, but another order can reverse its sign. r²SCAN has no unique form for spins that can tilt. On 60 random magnets with small cells, in the DFT code but with smearing, older PAW data and coarser k-meshes, the spin–orbit part in its multicollinear form, which we trust less, differed from the projected form's by a median of 21%, and had the other sign for 6. In the projected form, second variation came within 10% of self-consistent runs for 56 of the 58 of those that had both."}, "notes": ["In the calculated order, spins are opposed in all of the Cr–V pairs at 2.52 Å and in none of the Cr–Cr pairs at 3.05 Å. The real crystal's pattern can be another.", "The anisotropy is for 0 K, and includes the dipolar energy. We haven't tested the orbital moments against measurements.", "The remaining notes are on the crystal's structure and ground state.", "r²SCAN puts the magnetic metals Cr, Fe and Co too low in energy beside many of their compounds, so one that has been made can seem unstable, most of all where that element is among its competing phases.", "r²SCAN can give a metal moments that are too large, or that the real one lacks, and can choose the wrong order."], "caution": "Some of these results are doubtful; see the notes after them.", "values": {"anisotropy_constant_MJ_per_m3": -0.08, "anisotropy_energy_meV_per_magnetic_atom": -0.011, "easy_plane_at_right_angles_to": "c", "direction_is_clear_of_the_k_point_error": true, "orbital_moments_μB": {"spins along c": {"V": -0.021, "Cr": -0.01}, "spins along a": {"V": -0.019, "Cr": -0.01}}}, "structure": {"cell": {"a": 3.052, "c": 9.322}, "sites": [["Ti", "2a", 0, 0, 0], ["V", "2a", 0, 0, 0.3139], ["Cr", "2a", 0, 0, 0.6747]], "relaxed_in": "r²SCAN", "starting_structure": "a calculated one from the Alexandria database"}, "ground_state": {"method": "r²SCAN", "program": "dft", "energy_above_hull_meV_per_atom": 60, "magnetic_order": "antiferromagnetic"}, "notes_on_the_results": {"notes": ["Spin–orbit coupling is added to the collinear state by second variation. In r²SCAN the spin moments within atomic spheres are Ti ±0.19, V ±1.47, Cr ±1.92 μB. The magnetic atoms are taken to be those of V and Cr.", "The spins lie in the plane at right angles to c. Along c they cost 0.0108 meV per magnetic atom more, so K = −0.080 MJ/m³, to within about 0.019 from the k-points and how they are summed.", "In meV per magnetic atom, the energy along a less that along c is made of −0.0005 from spin–orbit coupling in second variation with smearing, +0.0014 from removing the smearing and −0.0118 from the dipolar fields between the atoms (without a sample's shape). Half the change in each element's spin–orbit energy is Ti +0.0064, V −0.0070, Cr +0.0000. That splits what two elements cause together equally between them, and would add up to the first part if second order were exact. The shares leave out what removing the smearing adds, so they are at best a rough guide to which element causes the anisotropy.", "Orbital moments are means over a site's atoms, projected on orthogonalised (Löwdin) atomic orbitals, in second variation, and positive where parallel to the atom's spin.", "The elements' parts nearly cancel, so second variation may be far off a self-consistent result.", "The dipolar part is summed over the spin density of the run without spin–orbit coupling. It leaves out each atom's field on itself, taking an atom to be all the points that lie nearest to it. With touching spheres as the atoms, it would be −0.0111 meV per magnetic atom, in place of −0.0118.", "In its projected form, r²SCAN sees the spin density only along the direction that is being tested, so a tilt of the spins away from that direction has no exchange field.", "The finest k-mesh has 3,456 points. The directions' energies are summed on it by tetrahedra, which have no smearing but converge more slowly with the k-mesh. The density, the spin and orbital moments and the elements' shares have a Gaussian smearing of 0.1 eV. The PAW data and the cutoff, of 528 eV, are the defaults of the DFT code.", "The remaining notes are on the crystal's structure and ground state.", "The crystal's relaxation began in space group Cm with 3 atoms in the primitive cell, and ended within 0.03 Å of the higher symmetry of space group I4mm."]}, "run_times": {"this_property": ["r²SCAN single point (6 atoms, 432 k-points, spin-polarised): 23 s on 4 vCPUs (Intel Xeon).", "NumPy and SciPy, dipolar sum over the spin density: 2 s on 4 vCPUs (Intel Xeon).", "r²SCAN single point with force-theorem magnetic anisotropy, continued from the converged state (6 atoms, 432 k-points, 3,456-point k-mesh for the non-self-consistent bands, spin-polarised): 3.0 min on 4 vCPUs (Intel Xeon).", "Together these used 14 vCPU-minutes."]}}